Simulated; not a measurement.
{"material": "amorphous Al₀.₉P₀.₁O₁.₆ on GaN", "family": "amorphous insulators on GaN and silicon carbide", "design": {"channel": "GaN", "host": "Al", "guest": "P", "share": 0.1, "nitrogen": 0}, "what": "one cell of amorphous Al₀.₉P₀.₁O₁.₆", "formula": "Al43O77P5", "method": "Quenched from the melt with the learned potential PET-MAD, which also gave the vibrations, and relaxed with its cell in r²SCAN (our DFT code). The gap with vibrations is from one snapshot, so its difference from the gap at rest is noisy. A gap is at Γ. It passes over one filled level for every 20 anions, and up to as many empty ones that are spread over fewer than ten atoms. Our DFT code is version 0.2.0, and VASP is version 6.6.1, in our patched build r10. PET-MAD gives forces in two ways, as the gradient of its energy and by a quicker direct prediction, which needn't agree with it. This cell was quenched with the gradient, and the glasses in the method's own check against measurements with the direct forces. The optical permittivity is from r²SCAN in VASP.", "check_against_measurements": {"summary": "Barriers for holes were compared with 18 photoemission values from three groups, mostly of simple oxides on GaN. A change of insulator within one group's values was 0.63 eV off, against 1.03 eV for predicting no change, but among the metal oxides alone it was hardly better than predicting no change. Barriers for electrons failed the same check (1.6 eV off, no better than no change), and oxynitrides, the interface's own dipole and the other properties are unchecked.", "properties": {"barrier for holes": {"bar": "missed, with an error in a change of 0.63 eV, where 0.5 was allowed and predicting no change gives 1.03", "least_change_taken_as_resolved": "0.65 eV"}}, "failed": {"barrier for electrons": "an error in a change of 1.63 eV, against a bar of 0.50 and 1.60 for predicting no change"}}, "known_limit": "Against 12 measured cases on GaN and SiC, ten of this method's conduction edges were within about 0.8 eV, as often high as low. MgO's was about 3 eV too low, and that of an oxide of Al and Ti 1.5 eV too high. So a change in the barrier for electrons between insulators was no better than predicting none.", "caveats": ["By our own rule, a cell is partly crystallised if its cations' strongest Bragg peak is over half a perfect crystal's. Glassy ones have 0.15 to 0.4 of it, and some lie between.", "The hybrid's gaps of these glasses can miss those of real films by about 2 eV either way. Silica's is 9.9 eV against a measured 8.9 (Afanas'ev and Stesmans, 2000), and MgO's barriers on GaN are 2.3 eV for holes and 0.1 for electrons, against a measured 1.2 and 2.8 (Supardan and colleagues, 2019)."], "quench_ps": 13.8, "partly_crystallised": false, "density_g_cm3": 2.602, "optical_permittivity_zz": 2.419, "gap_ev": {"r2scan": 4.527, "hse06": 5.602, "dielectric_dependent_pbe0": 7.977, "dielectric_dependent_pbe0_with_vibrations": 7.488}, "cations": {"Al": {"anions_around": 4.349, "median_bond_angstrom": 1.789}, "P": {"anions_around": 4.0, "median_bond_angstrom": 1.522}}, "largest_force_left_ev_angstrom": 0.044, "structure_from_learned_potential": {"lattice_angstrom": [[11.798, 0.0, 0.0], [0.0, 11.798, 0.0], [0.0, 0.0, 11.798]], "sites_fractional": [["O", 0.2161, 0.3595, 0.744], ["O", 0.2886, 0.2261, 0.5517], ["P", 0.7873, 0.1013, 0.1123], ["O", 0.7009, 0.3617, 0.004], ["Al", 0.3553, 0.3349, 0.0828], ["O", 0.4829, 0.3363, 0.1499], ["O", 0.3091, 0.7991, 0.0355], ["Al", 0.9163, 0.3076, 0.2252], ["Al", 0.047, 0.7037, 0.1117], ["O", 0.5218, 0.5254, 0.9297], ["O", 0.9318, 0.1032, 0.3905], ["O", 0.328, 0.0218, 0.412], ["Al", 0.481, 0.3276, 0.2927], ["Al", 0.5109, 0.1622, 0.7941], ["O", 0.5898, 0.3998, 0.3684], ["Al", 0.1537, 0.1843, 0.6057], ["O", 0.7563, 0.858, 0.9531], ["P", 0.7026, 0.257, 0.9319], ["O", 0.4174, 0.8305, 0.4126], ["Al", 0.9162, 0.8278, 0.5986], ["O", 0.0179, 0.7461, 0.6709], ["O", 0.7776, 0.5441, 0.4325], ["O", 0.8892, 0.0232, 0.104], ["Al", 0.1507, 0.034, 0.8397], ["O", 0.3541, 0.8095, 0.8106], ["O", 0.9456, 0.9333, 0.507], ["Al", 0.3421, 0.3411, 0.6434], ["O", 0.2696, 0.9895, 0.9337], ["O", 0.6526, 0.3387, 0.6211], ["O", 0.124, 0.043, 0.1096], ["O", 0.3996, 0.2494, 0.758], ["Al", 0.3926, 0.4822, 0.8797], ["Al", 0.5982, 0.6993, 0.6723], ["O", 0.5828, 0.2087, 0.9165], ["O", 0.0709, 0.5772, 0.0202], ["O", 0.1392, 0.7339, 0.8651], ["Al", 0.2082, 0.5499, 0.0757], ["Al", 0.6637, 0.5229, 0.3384], ["O", 0.4563, 0.0235, 0.7761], ["O", 0.0971, 0.0754, 0.5268], ["Al", 0.739, 0.2288, 0.6736], ["O", 0.6297, 0.8712, 0.6931], ["Al", 0.0274, 0.3885, 0.4565], ["O", 0.6417, 0.7774, 0.1287], ["O", 0.0744, 0.3089, 0.5772], ["O", 0.0884, 0.8425, 0.0758], ["Al", 0.2471, 0.8176, 0.6948], ["O", 0.7598, 0.2751, 0.8183], ["Al", 0.5873, 0.2896, 0.4813], ["O", 0.3429, 0.5906, 0.4373], ["Al", 0.4058, 0.9325, 0.8858], ["O", 0.6912, 0.7001, 0.5562], ["Al", 0.5577, 0.9936, 0.6653], ["Al", 0.8222, 0.7223, 0.0003], ["O", 0.6222, 0.5474, 0.7208], ["O", 0.4823, 0.2103, 0.3903], ["O", 0.309, 0.8975, 0.5832], ["O", 0.022, 0.9685, 0.9007], ["O", 0.1402, 0.9127, 0.7421], ["O", 0.8638, 0.2027, 0.6063], ["O", 0.7526, 0.5852, 0.977], ["Al", 0.5725, 0.677, 0.205], ["Al", 0.2145, 0.0187, 0.3007], ["O", 0.8406, 0.5723, 0.6354], ["O", 0.9302, 0.7184, 0.8871], ["O", 0.4936, 0.9896, 0.5331], ["Al", 0.7485, 0.4796, 0.0891], ["Al", 0.987, 0.6048, 0.642], ["O", 0.5186, 0.9282, 0.9753], ["O", 0.2709, 0.2244, 0.1317], ["O", 0.2725, 0.91, 0.2113], ["Al", 0.0177, 0.8345, 0.8076], ["P", 0.795, 0.6304, 0.5278], ["O", 0.6241, 0.1259, 0.6961], ["Al", 0.6422, 0.5797, 0.8703], ["Al", 0.337, 0.1891, 0.4169], ["Al", 0.1394, 0.1873, 0.0768], ["O", 0.2562, 0.4569, 0.5687], ["O", 0.187, 0.6662, 0.1748], ["O", 0.8633, 0.8737, 0.7317], ["O", 0.2442, 0.6754, 0.6597], ["O", 0.4649, 0.3712, 0.5549], ["O", 0.8587, 0.4266, 0.1666], ["O", 0.336, 0.353, 0.3398], ["Al", 0.2799, 0.7251, 0.9099], ["Al", 0.1983, 0.3114, 0.2497], ["O", 0.8119, 0.1944, 0.197], ["Al", 0.1236, 0.4335, 0.6553], ["Al", 0.3436, 0.5876, 0.6031], ["O", 0.657, 0.7171, 0.8155], ["O", 0.8866, 0.7184, 0.4959], ["O", 0.0416, 0.5118, 0.5419], ["Al", 0.4571, 0.6859, 0.4231], ["O", 0.6559, 0.5456, 0.1893], ["O", 0.9178, 0.3217, 0.3804], ["O", 0.0864, 0.9632, 0.3513], ["O", 0.2508, 0.4308, 0.1451], ["O", 0.1509, 0.1887, 0.9311], ["O", 0.7013, 0.2045, 0.4482], ["O", 0.6823, 0.029, 0.1248], ["O", 0.2942, 0.5799, 0.9492], ["Al", 0.7346, 0.8444, 0.8023], ["Al", 0.0078, 0.9638, 0.0484], ["Al", 0.2686, 0.4634, 0.4168], ["O", 0.1931, 0.1379, 0.7405], ["Al", 0.0445, 0.6182, 0.8788], ["O", 0.779, 0.1618, 0.9903], ["O", 0.5851, 0.6492, 0.3579], ["O", 0.2164, 0.1692, 0.3256], ["O", 0.903, 0.7167, 0.1222], ["O", 0.4752, 0.669, 0.5839], ["O", 0.138, 0.4109, 0.3576], ["O", 0.4256, 0.692, 0.2275], ["Al", 0.6395, 0.8991, 0.0488], ["Al", 0.3078, 0.7619, 0.1826], ["O", 0.4061, 0.483, 0.7245], ["O", 0.058, 0.272, 0.1752], ["Al", 0.2544, 0.2525, 0.8378], ["Al", 0.5483, 0.4382, 0.6607], ["Al", 0.8446, 0.2058, 0.4603], ["Al", 0.2225, 0.9258, 0.0658], ["P", 0.3877, 0.9308, 0.488], ["P", 0.0147, 0.0207, 0.4439], ["O", 0.3376, 0.352, 0.9362], ["O", 0.0477, 0.5276, 0.7587]]}, "structure_after_r2scan": {"lattice_angstrom": [[11.692, -0.101, 0.042], [-0.101, 11.846, -0.242], [0.042, -0.242, 11.744]], "sites_fractional": [["O", 0.2144, 0.3597, 0.7455], ["O", 0.2868, 0.2247, 0.5505], ["P", 0.7842, 0.1035, 0.1162], ["O", 0.7107, 0.3576, 0.0055], ["Al", 0.3567, 0.3429, 0.0827], ["O", 0.4858, 0.3406, 0.148], ["O", 0.3062, 0.8008, 0.0247], ["Al", 0.9176, 0.3119, 0.2255], ["Al", 0.0459, 0.7088, 0.1177], ["O", 0.5253, 0.5232, 0.9295], ["O", 0.9267, 0.0957, 0.3847], ["O", 0.3255, 0.0156, 0.411], ["Al", 0.4797, 0.327, 0.2905], ["Al", 0.5085, 0.1631, 0.7906], ["O", 0.5904, 0.3997, 0.3686], ["Al", 0.1497, 0.1853, 0.6063], ["O", 0.7617, 0.871, 0.9576], ["P", 0.7053, 0.2515, 0.9322], ["O", 0.4156, 0.8236, 0.4072], ["Al", 0.922, 0.8291, 0.5982], ["O", 0.0196, 0.7459, 0.6692], ["O", 0.7756, 0.5462, 0.4267], ["O", 0.8906, 0.0321, 0.1102], ["Al", 0.1504, 0.037, 0.8418], ["O", 0.3525, 0.8109, 0.8055], ["O", 0.9432, 0.9327, 0.5054], ["Al", 0.3421, 0.3412, 0.6426], ["O", 0.2703, 0.9931, 0.9351], ["O", 0.6525, 0.3338, 0.6278], ["O", 0.1295, 0.0445, 0.1201], ["O", 0.3992, 0.2496, 0.7537], ["Al", 0.3928, 0.4827, 0.8812], ["Al", 0.6029, 0.7016, 0.68], ["O", 0.5813, 0.2107, 0.9143], ["O", 0.067, 0.5814, 0.0222], ["O", 0.1328, 0.7355, 0.8658], ["Al", 0.2064, 0.5539, 0.0746], ["Al", 0.6598, 0.524, 0.3344], ["O", 0.4571, 0.0217, 0.782], ["O", 0.0943, 0.0779, 0.5204], ["Al", 0.7387, 0.2233, 0.672], ["O", 0.6318, 0.8683, 0.701], ["Al", 0.0276, 0.3853, 0.4595], ["O", 0.6623, 0.7675, 0.1136], ["O", 0.0722, 0.3088, 0.5789], ["O", 0.0862, 0.8457, 0.0789], ["Al", 0.2414, 0.8153, 0.6931], ["O", 0.7671, 0.2626, 0.8195], ["Al", 0.5867, 0.2904, 0.4789], ["O", 0.3469, 0.5911, 0.4438], ["Al", 0.4053, 0.931, 0.8896], ["O", 0.6895, 0.6993, 0.5566], ["Al", 0.5574, 0.9862, 0.6695], ["Al", 0.8095, 0.7299, 0.0163], ["O", 0.6251, 0.5506, 0.7206], ["O", 0.4785, 0.2109, 0.3851], ["O", 0.2953, 0.887, 0.5736], ["O", 0.0234, 0.9708, 0.9083], ["O", 0.1385, 0.913, 0.7443], ["O", 0.8623, 0.1968, 0.6003], ["O", 0.7577, 0.5831, 0.9776], ["Al", 0.5796, 0.6738, 0.1942], ["Al", 0.2063, 0.0198, 0.2857], ["O", 0.8404, 0.5762, 0.63], ["O", 0.9226, 0.7246, 0.8933], ["O", 0.4867, 0.9795, 0.5395], ["Al", 0.7586, 0.4799, 0.0872], ["Al", 0.988, 0.604, 0.645], ["O", 0.5169, 0.9222, 0.9814], ["O", 0.2738, 0.2309, 0.1309], ["O", 0.2789, 0.9127, 0.2047], ["Al", 0.0153, 0.8355, 0.8127], ["P", 0.7957, 0.6332, 0.5242], ["O", 0.6223, 0.1216, 0.6925], ["Al", 0.6466, 0.5811, 0.8724], ["Al", 0.3367, 0.1761, 0.4179], ["Al", 0.1421, 0.1865, 0.0786], ["O", 0.2583, 0.455, 0.571], ["O", 0.1889, 0.6739, 0.1742], ["O", 0.8686, 0.8756, 0.7339], ["O", 0.2425, 0.6696, 0.6685], ["O", 0.4675, 0.3715, 0.5552], ["O", 0.8679, 0.4305, 0.1666], ["O", 0.3369, 0.3603, 0.3344], ["Al", 0.2763, 0.7217, 0.8991], ["Al", 0.2021, 0.313, 0.2513], ["O", 0.8058, 0.2033, 0.1978], ["Al", 0.123, 0.4346, 0.6596], ["Al", 0.3457, 0.5856, 0.6101], ["O", 0.6626, 0.7194, 0.8242], ["O", 0.8865, 0.721, 0.4916], ["O", 0.0446, 0.5104, 0.5448], ["Al", 0.4629, 0.6869, 0.4389], ["O", 0.6617, 0.5446, 0.1863], ["O", 0.917, 0.3185, 0.3813], ["O", 0.0827, 0.9588, 0.3447], ["O", 0.2495, 0.4376, 0.1427], ["O", 0.1517, 0.1856, 0.9324], ["O", 0.698, 0.204, 0.4426], ["O", 0.6807, 0.0278, 0.1348], ["O", 0.2912, 0.5805, 0.9441], ["Al", 0.7413, 0.8468, 0.8087], ["Al", 0.0068, 0.9651, 0.0555], ["Al", 0.2699, 0.4649, 0.4189], ["O", 0.1892, 0.1378, 0.7388], ["Al", 0.0337, 0.6228, 0.8845], ["O", 0.7715, 0.153, 0.9918], ["O", 0.5786, 0.6502, 0.351], ["O", 0.2193, 0.1672, 0.3225], ["O", 0.9013, 0.7215, 0.1311], ["O", 0.4757, 0.6745, 0.5943], ["O", 0.1381, 0.4098, 0.3604], ["O", 0.4349, 0.6928, 0.1894], ["Al", 0.6405, 0.8991, 0.0507], ["Al", 0.3149, 0.7661, 0.1714], ["O", 0.4075, 0.4833, 0.7264], ["O", 0.0591, 0.2708, 0.1773], ["Al", 0.2521, 0.254, 0.8369], ["Al", 0.551, 0.4358, 0.6656], ["Al", 0.842, 0.2019, 0.4547], ["Al", 0.2229, 0.9245, 0.0616], ["P", 0.3803, 0.9244, 0.4848], ["P", 0.0107, 0.018, 0.439], ["O", 0.3373, 0.3537, 0.9356], ["O", 0.0418, 0.5288, 0.7624]]}, "run_times": ["r²SCAN and HSE06 on the channel's crystal in our DFT code (4 atoms): 11 s on 16 vCPUs (Intel Xeon).", "melt and quench of the insulator on the channel with PET-MAD, 10 runs (307 atoms): 667 to 1,964 s each on 16 vCPUs (AMD EPYC, Intel Xeon).", "r²SCAN relaxation of the stack in our DFT code, 10 runs (397 atoms): 313 to 901 s each on 16 vCPUs (AMD EPYC, Intel Xeon).", "melt, quench and vibrations of the glass with PET-MAD, on its energy's gradient, 6 runs (125 atoms): 3,792 to 4,442 s each on 4 vCPUs (AMD EPYC).", "r²SCAN relaxation of the glass in our DFT code, 6 runs (125 atoms): 90 to 235 s each on 16 vCPUs (AMD EPYC, Intel Xeon).", "levels of the glass in our DFT code, once with HSE06 and twice with dielectric-dependent PBE0, 6 runs (125 atoms): 140 to 369 s each on 16 vCPUs (AMD EPYC, Intel Xeon)."]}